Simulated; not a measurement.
{"formula": "W8Mn", "space_group": "I4/mmm", "property": "magnetic ground state among collinear orders", "method": {"name": "r²SCAN", "program": "dft", "known_error": "On metals of V to Ni other than oxides and halides in our tests, it told rightly whether a magnet has a net moment or is an antiferromagnet in 82 of 96, made strong magnets' net moments 14% too large on average, and gave moments to 13 of 22 that have no magnetic order. Its competing phases and elements may have used any of our builds. Put on one zero, their energies agreed within 0.13 meV per atom in nine of ten, but about one magnetic run in fifty ended in another state."}, "notes": ["The moments are spins alone, and a site's is that within a sphere whose radius is about 0.4 of its atom's shortest bond.", "A label such as W1 counts that element's sites, in the structure's order.", "The values with spin–orbit coupling rest on a further run, with no atom moved and the spins started along c. All the others leave it out.", "The polarisation is averaged over about 0.1 eV.", "Moments that are too large can reverse the polarisation's sign, as they do in iron.", "In our tests r²SCAN made most magnetic metals' net moments too large, a few by over half. A weak moment can be several times too large, and even a large one may not be real."], "caution": "Some of these results are doubtful; see the notes after them.", "values": {"magnetic_order": "ferromagnetic", "kind_of_order_is_decided_in_this_method": false, "net_moment_μB_per_formula_unit": 2.29, "magnetisation_T": 0.19, "site_moments_μB": {"W1": -0.11, "Mn": 2.94}, "spin_polarisation_at_fermi_level_percent": 32, "with_spin_orbit": {"sizes_of_spin_moments_μB": {"Mn": 2.95}, "net_spin_moment_μB_per_formula_unit": 2.32}, "without_it_on_the_same_k_points": {"sizes_of_spin_moments_μB": {"Mn": 2.95}, "net_spin_moment_μB_per_formula_unit": 2.38}, "list_of_orders": [{"order": "parallel spins", "energy_meV_per_magnetic_atom": 0}, {"order": "spins opposed in none of the Mn–Mn pairs at 3.17 Å and half at 6.85 Å", "energy_meV_per_magnetic_atom": 0.8}, {"order": "spins opposed in none of the Mn–Mn pairs at 3.17 Å and all at 6.85 Å", "energy_meV_per_magnetic_atom": 7.7}, {"order": "spins opposed in half of the Mn–Mn pairs at 3.17 Å and 1/4 at 6.85 Å", "energy_meV_per_magnetic_atom": 10.0}, {"order": "spins opposed in all of the Mn–Mn pairs at 3.17 Å and half at 6.85 Å", "energy_meV_per_magnetic_atom": 69}]}, "structure": {"cell": {"a": 9.419, "c": 3.166}, "sites": [["W", "8h", 0.3344, 0.3344, 0], ["W", "8i", 0.331, 0, 0], ["Mn", "2a", 0, 0, 0]], "relaxed_in": "r²SCAN", "starting_structure": "a calculated one from the Alexandria database"}, "ground_state": {"method": "r²SCAN", "program": "dft", "energy_above_hull_meV_per_atom": 84}, "notes_on_the_results": {"notes": ["By their coarse meshes of k-points, the list's energies can be several meV off.", "The magnetic order is undecided, since the lowest states are too close to rank with confidence. One of them has opposed spins and no net moment, and the values are for another.", "No state is clearly lower than this one, of those found from six collinear starts. The list's distances and energies, per Mn, are from rougher runs with fewer k-points, on the structure relaxed from parallel spins. With the two compared states relaxed and with the full k-points, the best other state lies 0.2 meV per Mn lower. That is so slight that parallel spins are shown by convention. The list leaves out further states, from +51 up."]}}